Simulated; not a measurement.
{"formula": "Pt2SnS6", "space_group": "C2/m", "property": "point defect", "of": {"defect": "N on S's site", "site": ["S", "4i", 0.3257, 0, 0.9016]}, "method": {"name": "r²SCAN+rVV10 supercell at one k-point, searched from several starting structures in PBEsol, corrected for its size, and set against HSE06's band edges", "program": "VASP 6.6.1, with our DFT code for the band edges and the permittivity, and pydefect 0.10.1 for the correction", "known_error": "Twenty-four acceptors' levels were 0.26 eV from measured ones on average, and mostly too deep; formation energies were 0.5 eV off for Schottky and Frenkel pairs, nearly all in halides, and a like calculation of neutral oxygen vacancies was 0.8 eV off."}, "notes": ["N₂ is taken as no richer than at 1000 K and 1 bar, and all else is at 0 K.", "Only the nearest neighbours are listed, so longer bonds may be left out.", "The remaining notes are on the crystal's structure and ground state.", "The gap in r²SCAN+rVV10 is typically 20 to 30% too narrow, by our tests."], "caution": "Some of these results are doubtful; see the notes after them.", "values": {"host_band_gap_eV": 1.93, "stable_charges": [0, -1], "transition_levels": [{"charges": "0/-1", "above_valence_band_eV": 1.05, "below_conduction_band_eV": 0.88}], "formation_energy_with_fermi_level_at_valence_band_top_eV": {"0": 3.44, "-1": 4.49}, "formation_energy_with_fermi_level_in_mid_gap_eV": 3.44, "growth_for_these_energies": {"favours_the_defect": "most", "chemical_potentials_from_elements_at_0_K_eV": {"N": -1.03, "S": -0.31}, "in_equilibrium_with": ["N₂ gas at 1000 K and 1 bar", "solid PtSn₂S₆ from our own calculations", "solid PtS from the Materials Project"]}, "unpaired_electrons": {"0": 1, "-1": 0}, "capture_of_a_carrier": {"charge_before": -1, "captures": "hole", "zero_phonon_line_eV": 1.05, "relaxation_energy_eV": 0.34, "mean_phonon_energy_meV": 29, "huang_rhys_factor": 12.0, "classical_barrier_to_nonradiative_capture_eV": 0.36, "emission_peak_if_radiative_eV": 0.71, "emission_width_at_300_K_eV": 0.33}}, "structure": {"cell": {"a": 11.417, "b": 3.579, "c": 9.937, "beta": 113.78}, "sites": [["Pt", "4i", 0.3312, 0, 0.6641], ["Sn", "2a", 0, 0, 0], ["S", "4i", 0.0165, 0, 0.2647], ["S", "4i", 0.3206, 0, 0.42], ["S", "4i", 0.3257, 0, 0.9016]], "relaxed_in": "r²SCAN+rVV10", "starting_structure": "a calculated one from the Alexandria database"}, "ground_state": {"method": "r²SCAN+rVV10", "program": "our DFT code", "energy_above_hull_meV_per_atom": 0, "magnetic_order": "none"}, "notes_on_the_results": {"notes": ["Charges from +1 to −1 were calculated, in a supercell of 54 atoms whose images lie 10.7 Å apart. There, at one mean-value k-point, away from Γ, VASP relaxed twelve defect structures with PBEsol, and then, with r²SCAN+rVV10, the best at each charge that the defect held. A relaxation stops, often at its first step in the second functional, once it is predicted to gain under 4 meV more in the first or 8 meV in the second, and that gain is counted. One that runs out of steps may have up to 50 meV left. The size correction (after Kumagai and Oba) uses a static permittivity of 6.4 to 16.0 by axis. Of three sites it is on the one that is lowest at a charge of −1, by 0.30 and 0.63 eV in PBEsol. Its other charges were started only there, and on another site its levels may differ.", "Aligned by the mean electrostatic potential, HSE06's valence-band top lies 0.27 eV below r²SCAN+rVV10's, and its conduction-band bottom 0.27 eV above r²SCAN+rVV10's, whose gap is 1.39 eV with the supercell's settings. These values leave out spin–orbit coupling, which widens the ground state's gap by 0.02 eV. Unless it is said below, a deep level stays put while those edges move, so its depth changes by that edge's shift.", "At a charge of −1, it has 1 Pt at 2.12 Å and 2 Sn at 2.13 Å, where S had 1 Pt at 2.39 Å and 2 Sn at 2.56 Å, and lies 0.5 Å off the site. At a charge of 0, with one unpaired electron and 70% of the atoms' spin on one N, it has 1 Pt at 2.06 Å and 2 Sn at 2.18 Å, where S had 1 Pt at 2.39 Å and 2 Sn at 2.56 Å, and lies 0.7 Å off the site.", "At a charge of −1 the defect can capture a hole from the valence-band top, which frees 1.05 eV. The atoms then move, by 2.4 amu^½ Å in mass-weighted distance, and give 0.34 eV to phonons, so the emission peaks at 0.71 eV. Of that relaxation, 0.05 eV is the correction for the cell's size, mostly for the ions' polarisation beyond it. The motion and its forces are only those within the cell. By the forces that set off that motion, the phonons' mean energy is 29 meV, and so the Huang–Rhys factor is 12. That makes the band 0.23 eV wide at half its height in the cold, and 0.33 eV at 300 K. The two states' parabolas cross 0.36 eV up, which is the classical barrier to capture without light. Any error in HSE06's gap passes into these energies. Stiff modes rule the phonons' mean energy, so the Huang–Rhys factor is a lower bound. In our tests in GaN, this method's emission peaks were 0.15 to 0.9 eV too low.", "These numbers aren't settled, and are only for information. With the Fermi level at the valence-band top, the formation energy came out at 4.22 eV at a charge of +1."]}, "run_times": {"this_property": ["Our DFT code, r²SCAN single point, 2 runs (9 atoms): 9 s (54 k-points) and 17 s (240 k-points) on 4 vCPUs (AMD EPYC).", "Our DFT code, r²SCAN single point with band energies, 4 runs (9 atoms, 54 k-points): from 10 s (bands at 15 k-points) to 17 s (bands at 103 k-points) on 4 vCPUs (AMD EPYC), summing to 50 s.", "Our DFT code, HSE06 single point with band energies (9 atoms, 120 k-points, bands at 8 k-points): 2.9 min on 16 vCPUs (Intel Xeon).", "Our DFT code, r²SCAN single point with band energies (9 atoms, 135 k-points, bands at 4 k-points): 14 s on 4 vCPUs (Intel Xeon).", "Our DFT code, r²SCAN DFPT Γ-point phonons, permittivity and Born charges with their ground state (9 atoms, 120 k-points, further k-points of its own for the field's response): 1.8 min on 16 vCPUs (Intel Xeon).", "pydefect, finite-size charge corrections, 12 runs: 2 to 4 s each on 4 vCPUs (Intel Xeon), summing to 30 s.", "Its runs, timed or not, include those on the perfect crystal, and any on an element, but not those behind its hull of competing phases."]}}